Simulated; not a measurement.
{"formula": "Sr3Ti2O7", "space_group": "I4/mmm", "property": "barrier to an ion's migration", "of": {"ion": "Sr", "charge": 2, "mechanism": "vacancy", "path": "the easiest"}, "method": {"name": "r²SCAN in a supercell, on paths from nudged elastic bands in the learned potential PET-MAD", "program": "The DFT code, with UPET 0.3.1 and ASE 3.30 for the paths", "known_error": "For doubly charged ions in crystals without moments we have compared only four barriers with measurements, which plain r²SCAN missed by 0.1 to 0.3 eV, three of them too low."}, "notes": ["The barrier is the least energy, above the lowest form of one isolated vacancy, at which the hops that were found join into an endless path. The energy to make the vacancy, its binding to other defects, and zero-point motion are left out.", "The supercell has 108 atoms and repeats every 11.7 Å, with the crystal's lattice held. The vacancy is made by removing Sr²⁺, against a uniform background charge, so no polaron goes with it.", "The potential's own values, the neighbours at the saddle and the size corrections come from structures that the learned potential PET-MAD relaxed and DFT didn't. The potential was trained on r²SCAN, and has no notion of charge.", "Each energy has its own size correction, for the strain between the defect and its periodic copies, which the potential finds in a cell of 216 atoms. By a sum over point charges, the charge's interaction with its copies makes the barrier too high by about 0.7 eV divided by the static permittivity, which wasn't calculated.", "An element's sites are numbered in the order in which the structure lists them.", "Fixed settings of the search for hops, unless a run says otherwise: BFGS relaxes the defect's forms to 0.015 eV/Å or for 150 steps, whichever comes first. A band starts with 5 to 9 images between its ends, and has springs of 1 eV/Å² and the improved tangent. FIRE moves it to 0.3 eV/Å or for 25 steps, and then, with its top image climbing and looser limits for the others, to 0.04 eV/Å or for 80 steps. A band that passes a resting place is split there. A top image that hasn't settled is then moved on its own, by BFGS. A hop is given up if its ends relax to other places, if over 0.12 eV/Å is left on its top image, or if an atom jumps over 2.2 Å between images. In a larger cell BFGS relaxes each form and saddle to 0.01 eV/Å or for 110 steps, with a saddle kept from moving along its band. Any band still running 120 minutes into the search is stopped, and so is any relaxation at 180 minutes.", "Fixed settings of DFT's correction of a hop: it takes up to 10 quasi-Newton steps, which start from the potential's force constants and move no atom over 0.2 Å. They end once the next is predicted to change the energy by under 0.02 eV, or 0.06 after the last that is allowed, and that change is added. A saddle whose first forces reach 0.15 eV/Å (rms) is also tested by a step off it, if any step is left.", "The remaining notes are on the crystal's structure and ground state.", "The gap in r²SCAN is typically 20 to 30% too narrow, by our tests."], "caution": "Some of these results are doubtful; see the notes after them.", "values": {"barrier_eV": 1.77, "path_crosses_the_crystal": "in the ab plane", "hops_calculated_in_DFT": [{"between": "Sr2 and Sr2", "length_Å": 3.9, "direction": "along a", "saddle_above_the_lowest_form_eV": 1.77}, {"between": "Sr2 and Sr2", "length_Å": 3.84, "saddle_above_the_lowest_form_eV": 1.96}], "neighbours_of_the_moving_ion": {"at_the_limiting_saddle": "5 O at 2.34 to 2.55 Å and 2 Ti at 3.15 Å", "nearest_other_atom_there": "Sr at 3.04 Å", "nearest_O_there_had_they_not_moved": "2.01 to 2.70 Å", "nearest_O_when_it_is_on_its_lattice_site": "9 at 2.49 to 2.77 Å"}, "size_correction_in_the_barrier_eV": -0.03, "by_the_learned_potential_alone": {"barrier_eV": 1.77, "energies_along_the_limiting_hop_without_size_correction_eV": [0.0, 0.37, 1.17, 1.67, 1.79, 1.69, 1.16, 0.38, 0.0], "limiting_hop_bows_by_Å": 0.7}}, "structure": {"cell": {"a": 3.903, "c": 20.343}, "sites": [["Sr", "2a", 0, 0, 0], ["Sr", "4e", 0, 0, 0.1843], ["Ti", "4e", 0, 0, 0.4024], ["O", "2b", 0, 0, 0.5], ["O", "4e", 0, 0, 0.3065], ["O", "8g", 0, 0.5, 0.0961]], "relaxed_in": "r²SCAN", "starting_structure": "a measured one from the Crystallography Open Database"}, "ground_state": {"method": "r²SCAN", "program": "dft", "energy_above_hull_meV_per_atom": 0, "magnetic_order": "none"}, "notes_on_the_results": {"notes": ["As the potential relaxes it, without DFT, the vacancy is lowest at Sr2. It is 0.79 eV higher at Sr1.", "For the vacancy and the saddle, DFT's energy is that of a structure which the potential relaxed and DFT didn't, since DFT's forces on it were already small.", "On the potential's vacancy and saddle, r²SCAN found forces of 0.05 eV/Å (rms), so small that the energy to be gained by relaxing was only estimated.", "Joining hops into one network in all three directions takes 4.56 eV, by a calculation that rests partly on structures which only the potential relaxed.", "In the supercell the potential has 1.79 eV for the saddle that limits its own easiest path, and on the same structures, with no atom moved, a second potential, PET-OMat, has 1.74 eV.", "The search follows a limited number of forms and hops, and can miss a lower path. Of 7 candidate hops, 4 were followed to a saddle."]}, "run_times": {"this_property": ["The learned potential PET-MAD, relaxations and nudged elastic bands for a vacancy's hops (107 atoms, at least 4 paths, minima and saddles relaxed again with 215 atoms): 2.7 min on 16 vCPUs (AMD EPYC).", "The learned potential PET-MAD, finite-difference Hessian to precondition DFT's steps, 3 runs (107 atoms): 95 s to 1.8 min each on 4 vCPUs (Intel Xeon), summing to 5.1 min.", "r²SCAN single point, 4 runs (107 atoms, 1 k-point, charged cell): 59 to 79 s each on 4 vCPUs (AMD EPYC), summing to 4.7 min.", "Together these used 83 vCPU-minutes."]}}